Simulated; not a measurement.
{"series": "Wet etching of B(NH₂)(OH)–NHB(NH₂)₂, with 3 further water molecules", "what_changes": "the etchant", "about": "These values are gathered from the members' own records, and the series may have further members that aren't given here. A pair of members is compared in the methods that have both. The methods disagree on it if two put it in opposite orders, each by more than any stated margin, and it's otherwise too close to tell if one is within that margin. Signs are counted likewise. A percentage is null where the mean size is within the margin. Agreement between methods doesn't show that they're right.", "quantities": [{"quantity": "the free-energy barrier at 25 °C, in kJ/mol, as the largest rise from the separate reactants, their complex or an intermediate", "methods_and_checks": ["Each cluster is a free molecule, whose name gives the bond that breaks after a dash, or as atoms 1 and 2 of its SMILES, and one step's rate isn't a film's etch rate. The functionals' values are def2-TZVPD single points by PySCF 2.15.1, in SMD water unless another continuum is named, on B3LYP-D4's structures, which a learned potential proposed, and with B3LYP-D4's vibrations. Any CCSD(T) is Psi4 1.11's DLPNO, with MP2's correction to the basis limit and ωB97M-V's solvation. The separate reactants are the cluster alone, and the etchant with its waters, each at 1 mol/L but for water, which is pure. Every method's barrier is along the path whose top is the lowest found by ωB97M-V, though it may start from a minimum beside that path, and every method's highest free energy is on that same path, which needn't be the lowest by the other methods. These calculations missed their check against measurements. ωB97M-V's barriers are 13 kJ/mol (17%) off on average for molecules in water, and order 49 of 53 clearly different pairs rightly, but its differences are about as far off as the measured ones are large. Against films' etch rates it's 27 kJ/mol (30%) off for Si, Ge and their compounds, and 44 (54%) too low for metals' oxides. It orders only 24 of 35 clear pairs of films rightly, and wrongly makes nitride faster than silica in dilute HF, and Ge slower than Si in H₂O₂.", {"for": ["OH⁻", "H₃O⁺ (hydrolysis)", "water, helped by H₃PO₄"], "about": "Water's own path also runs in such a bath, so a barrier above water's doesn't mean that this etchant slows the step."}, {"for": ["HF with H₃O⁺"], "about": "The etchant's parts start together, and the cost of bringing them together from a dilute bath is left out."}]}, {"quantity": "the path's highest free energy above the separate reactants at 25 °C, in kJ/mol", "methods_and_checks": ["Each cluster is a free molecule, whose name gives the bond that breaks after a dash, or as atoms 1 and 2 of its SMILES, and one step's rate isn't a film's etch rate. The functionals' values are def2-TZVPD single points by PySCF 2.15.1, in SMD water unless another continuum is named, on B3LYP-D4's structures, which a learned potential proposed, and with B3LYP-D4's vibrations. Any CCSD(T) is Psi4 1.11's DLPNO, with MP2's correction to the basis limit and ωB97M-V's solvation. The separate reactants are the cluster alone, and the etchant with its waters, each at 1 mol/L but for water, which is pure. Every method's barrier is along the path whose top is the lowest found by ωB97M-V, though it may start from a minimum beside that path, and every method's highest free energy is on that same path, which needn't be the lowest by the other methods. These calculations missed their check against measurements. ωB97M-V's barriers are 13 kJ/mol (17%) off on average for molecules in water, and order 49 of 53 clearly different pairs rightly, but its differences are about as far off as the measured ones are large. Against films' etch rates it's 27 kJ/mol (30%) off for Si, Ge and their compounds, and 44 (54%) too low for metals' oxides. It orders only 24 of 35 clear pairs of films rightly, and wrongly makes nitride faster than silica in dilute HF, and Ge slower than Si in H₂O₂.", {"for": ["OH⁻", "H₃O⁺ (hydrolysis)", "water, helped by H₃PO₄"], "about": "Water's own path also runs in such a bath, so a barrier above water's doesn't mean that this etchant slows the step."}, {"for": ["HF with H₃O⁺"], "about": "The etchant's parts start together, and the cost of bringing them together from a dilute bath is left out."}], "members": [{"member": "water", "ωB97M-V": 85.9, "PBE0-D3(BJ)": 73.4, "r²SCAN-D4": 69.2, "LC-ωPBE-D3(BJ)": 78.3, "CCSD(T)": 94.1, "ωB97M-V in C-PCM": 90.5}, {"member": "OH⁻", "ωB97M-V": 82.4, "PBE0-D3(BJ)": 85.0, "r²SCAN-D4": 78.5, "LC-ωPBE-D3(BJ)": 90.2, "CCSD(T)": 86.9, "ωB97M-V in C-PCM": 84.9}, {"member": "H₃O⁺ (hydrolysis)", "ωB97M-V": 16.7, "PBE0-D3(BJ)": 15.5, "r²SCAN-D4": 13.3, "LC-ωPBE-D3(BJ)": 19.6, "ωB97M-V in C-PCM": 17.0}, {"member": "HF", "ωB97M-V": 34.8, "PBE0-D3(BJ)": 37.1, "r²SCAN-D4": 28.5, "LC-ωPBE-D3(BJ)": 36.7, "CCSD(T)": 41.6, "ωB97M-V in C-PCM": 47.9}, {"member": "F⁻", "ωB97M-V": 93.7, "PBE0-D3(BJ)": 93.8, "r²SCAN-D4": 82.9, "LC-ωPBE-D3(BJ)": 102.8, "CCSD(T)": 100.6, "ωB97M-V in C-PCM": 91.4}, {"member": "HF₂⁻", "ωB97M-V": 62.7, "PBE0-D3(BJ)": 62.8, "r²SCAN-D4": 50.1, "LC-ωPBE-D3(BJ)": 67.7, "ωB97M-V in C-PCM": 71.3}, {"member": "HF with H₃O⁺", "ωB97M-V": -17.4, "PBE0-D3(BJ)": -11.5, "r²SCAN-D4": -17.2, "LC-ωPBE-D3(BJ)": -13.4, "ωB97M-V in C-PCM": -16.7}, {"member": "H₃PO₄", "ωB97M-V": 23.2, "PBE0-D3(BJ)": 19.2, "r²SCAN-D4": 14.2, "LC-ωPBE-D3(BJ)": 24.2, "ωB97M-V in C-PCM": 28.5}, {"member": "water, helped by H₃PO₄", "ωB97M-V": 32.1, "PBE0-D3(BJ)": 27.1, "r²SCAN-D4": 20.2, "LC-ωPBE-D3(BJ)": 30.5, "ωB97M-V in C-PCM": 55.5}], "agreement": {"margin": 4.0, "all methods": {"on_each_member's_sign": {"agree": 9, "disagree": 0}, "on_each_pair's_order": {"agree": 32, "disagree": 2, "too_close_to_tell": 2}}, "PBE0-D3(BJ) against ωB97M-V": {"on_each_member's_sign": {"agree": 9, "disagree": 0}, "on_each_pair's_order": {"agree": 33, "disagree": 0, "too_close_to_tell": 3}, "mean_difference": -1.3, "mean_absolute_difference_as_percent_of_the_mean_size": 7.5, "mean_absolute_difference_in_changes_between_members_as_percent_of_their_mean_size": 13.8}, "r²SCAN-D4 against ωB97M-V": {"on_each_member's_sign": {"agree": 9, "disagree": 0}, "on_each_pair's_order": {"agree": 33, "disagree": 0, "too_close_to_tell": 3}, "mean_difference": -8.27, "mean_absolute_difference_as_percent_of_the_mean_size": 16.7, "mean_absolute_difference_in_changes_between_members_as_percent_of_their_mean_size": 14.4}, "LC-ωPBE-D3(BJ) against ωB97M-V": {"on_each_member's_sign": {"agree": 9, "disagree": 0}, "on_each_pair's_order": {"agree": 34, "disagree": 0, "too_close_to_tell": 2}, "mean_difference": 2.5, "mean_absolute_difference_as_percent_of_the_mean_size": 9.1, "mean_absolute_difference_in_changes_between_members_as_percent_of_their_mean_size": 13.1}, "ωB97M-V in C-PCM against ωB97M-V": {"on_each_member's_sign": {"agree": 9, "disagree": 0}, "on_each_pair's_order": {"agree": 33, "disagree": 0, "too_close_to_tell": 3}, "mean_difference": 6.24, "mean_absolute_difference_as_percent_of_the_mean_size": 13.5, "mean_absolute_difference_in_changes_between_members_as_percent_of_their_mean_size": 20.0}, "CCSD(T) against ωB97M-V": {"on_each_member's_sign": {"agree": 4, "disagree": 0}, "on_each_pair's_order": {"agree": 5, "disagree": 0, "too_close_to_tell": 1}, "mean_difference": 6.6, "mean_absolute_difference_as_percent_of_the_mean_size": 8.9, "mean_absolute_difference_in_changes_between_members_as_percent_of_their_mean_size": 6.2}}}, {"quantity": "the free energy of the whole reaction with the neutral reagent, between separate molecules with no explicit water at 25 °C, in kJ/mol", "methods_and_checks": ["Each cluster is a free molecule, whose name gives the bond that breaks after a dash, or as atoms 1 and 2 of its SMILES, and one step's rate isn't a film's etch rate. The functionals' values are def2-TZVPD single points by PySCF 2.15.1, in SMD water unless another continuum is named, on B3LYP-D4's structures, which a learned potential proposed, and with B3LYP-D4's vibrations. Any CCSD(T) is Psi4 1.11's DLPNO, with MP2's correction to the basis limit and ωB97M-V's solvation. The separate reactants are the cluster alone, and the etchant with its waters, each at 1 mol/L but for water, which is pure.", "Against eight measured equilibria, ωB97M-V's net reactions are 28 kJ/mol (109%) too favourable for the four in which HF replaces a borate's OH, and 6 (47%) off on average for the rest.", {"for": ["HF"], "about": "Against the NBS tables (Wagman et al., J. Phys. Chem. Ref. Data 11, Suppl. 2, 1982), ωB97M-V in SMD hydrates a lone HF 14 kJ/mol (43%) too weakly, and a water 4 kJ/mol (16%) too strongly, which by itself makes the side with HF too high."}], "members": [{"member": "water", "ωB97M-V": -40.1, "PBE0-D3(BJ)": -38.8, "r²SCAN-D4": -41.3, "LC-ωPBE-D3(BJ)": -40.6, "CCSD(T)": -36.8, "ωB97M-V in C-PCM": -43.1}, {"member": "HF", "ωB97M-V": -59.9, "PBE0-D3(BJ)": -57.5, "r²SCAN-D4": -63.3, "LC-ωPBE-D3(BJ)": -59.2, "CCSD(T)": -55.7, "ωB97M-V in C-PCM": -60.5}, {"member": "H₃PO₄", "note": "The form of NB(O)OP(=O)(O)O that is used has NH₃(B) and O(P) in place of the named form's NH₂(B) and OH(P), since none was found that is clearly lower by ωB97M-V.", "ωB97M-V": -27.1, "PBE0-D3(BJ)": -27.8, "r²SCAN-D4": -31.9, "LC-ωPBE-D3(BJ)": -29.8, "CCSD(T)": -26.2, "ωB97M-V in C-PCM": -16.8}], "agreement": {"margin": 4.0, "all methods": {"on_each_member's_sign": {"agree": 3, "disagree": 0}, "on_each_pair's_order": {"agree": 3, "disagree": 0}}, "PBE0-D3(BJ) against ωB97M-V": {"on_each_member's_sign": {"agree": 3, "disagree": 0}, "on_each_pair's_order": {"agree": 3, "disagree": 0}, "mean_difference": 1.0, "mean_absolute_difference_as_percent_of_the_mean_size": 3.5, "mean_absolute_difference_in_changes_between_members_as_percent_of_their_mean_size": 9.5}, "r²SCAN-D4 against ωB97M-V": {"on_each_member's_sign": {"agree": 3, "disagree": 0}, "on_each_pair's_order": {"agree": 3, "disagree": 0}, "mean_difference": -3.13, "mean_absolute_difference_as_percent_of_the_mean_size": 7.4, "mean_absolute_difference_in_changes_between_members_as_percent_of_their_mean_size": 11.0}, "LC-ωPBE-D3(BJ) against ωB97M-V": {"on_each_member's_sign": {"agree": 3, "disagree": 0}, "on_each_pair's_order": {"agree": 3, "disagree": 0}, "mean_difference": -0.833, "mean_absolute_difference_as_percent_of_the_mean_size": 3.1, "mean_absolute_difference_in_changes_between_members_as_percent_of_their_mean_size": 10.4}, "CCSD(T) against ωB97M-V": {"on_each_member's_sign": {"agree": 3, "disagree": 0}, "on_each_pair's_order": {"agree": 3, "disagree": 0}, "mean_difference": 2.8, "mean_absolute_difference_as_percent_of_the_mean_size": 6.6, "mean_absolute_difference_in_changes_between_members_as_percent_of_their_mean_size": 10.1}, "ωB97M-V in C-PCM against ωB97M-V": {"on_each_member's_sign": {"agree": 3, "disagree": 0}, "on_each_pair's_order": {"agree": 3, "disagree": 0}, "mean_difference": 2.23, "mean_absolute_difference_as_percent_of_the_mean_size": 10.9, "mean_absolute_difference_in_changes_between_members_as_percent_of_their_mean_size": 40.5}}}]}